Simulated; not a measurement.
{"formula": "Ca5Sb2Te2", "space_group": "Cmce", "property": "orbital make-up of the electronic states", "method": {"name": "r²SCAN+rVV10, with Löwdin's projections of the states", "program": "our DFT code", "known_error": "In our tests on 61 crystals, our DFT code and VASP agreed within 0.05 eV on a centre and 1 point on a share nine times in ten, but another choice of orbitals often changes a share by 10 to 60% of itself, and typically moves a centre by 0.1 eV, or by 0.3 for an early metal's d and 0.7 for a metal's p."}, "notes": ["Our DFT code projects the states on free atoms' orbitals, made orthogonal by Löwdin's method, and our own script averages over energy, so counts and shares are approximate.", "A shell's centre is the mean energy of the middle 80% of its filled states, over all its element's atoms, and its marks are the means around their 10% and 90% points. Its count includes its share of the bonds, so a formally empty shell has one too.", "Energies are from the valence-band top, and states are counted down to −17 eV. A shell may have gaps between its marks, so its centre is a mean and needn't be a level. Weight in a distant band can pull a mark far out, and the centre too.", "The shares of the highest filled and the lowest empty state are means over any states that are degenerate with them. Those within 0.3 eV can differ, since a flatter band nearby can outweigh that state.", "The rest of the states lies in shells that aren't named, such as most elements' outer s, or in no orbital, as between the atoms. At the lowest empty state it is so large that the named shells are a poor description. Most metals' empty p shells aren't projected on, so their neighbours' counts and shares take in part of that weight.", "The empty d shell of Ca is projected on for the shares, and not for the counts.", "The d shell of Ca is wide enough to take in part of the neighbours' states, so its weight in the filled states can be too high.", "These states are calculated without spin–orbit coupling, which would split Sb 5p and Te 5p.", "The remaining notes are on the crystal's structure and ground state.", "Without spin–orbit coupling, a narrow gap in r²SCAN+rVV10 of a compound of Sb, Te, Hg or Tl can be too wide as well as too narrow.", "With spin–orbit coupling a gap in r²SCAN+rVV10 is usually too narrow, so it needn't be nearer the real one than the gap without."], "values": {"filled_shells": {"Sb 5s": {"electrons_per_atom": 1.8, "centre_eV": -8.93, "lower_mark_eV": -9.4, "upper_mark_eV": -7.7}, "Sb 5p": {"electrons_per_atom": 5.0, "centre_eV": -1.99, "lower_mark_eV": -3.5, "upper_mark_eV": -0.8}, "Te 5s": {"electrons_per_atom": 1.9, "centre_eV": -11.55, "lower_mark_eV": -11.7, "upper_mark_eV": -11.3}, "Te 5p": {"electrons_per_atom": 5.4, "centre_eV": -3.16, "lower_mark_eV": -4.1, "upper_mark_eV": -1.9}}, "shares_within_0.3_eV_of_the_valence_band_top_percent": {"Sb 5p": 67, "Ca 3d": 23, "Te 5p": 6, "Sb 5s": 1, "the rest": 3}, "shares_within_0.3_eV_of_the_conduction_band_bottom_percent": {"Ca 3d": 71, "Sb 5p": 2, "Te 5p": 1, "the rest": 25}, "shares_of_the_highest_filled_state_percent": {"Sb 5p": 72, "Ca 3d": 16, "Te 5p": 9, "Sb 5s": 1, "the rest": 2}, "shares_of_the_lowest_empty_state_percent": {"Ca 3d": 55, "the rest": 45}}, "structure": {"cell": {"a": 15.425, "b": 8.492, "c": 8.535}, "sites": [["Ca", "4a", 0, 0, 0], ["Ca", "16g", 0.128, 0.1533, 0.3506], ["Sb", "8f", 0, 0.1542, 0.6547], ["Te", "8d", 0.2039, 0, 0]], "relaxed_in": "r²SCAN+rVV10", "starting_structure": "a calculated one from the Alexandria database"}, "ground_state": {"method": "r²SCAN+rVV10", "program": "our DFT code", "energy_above_hull_meV_per_atom": 33, "magnetic_order": "none"}, "run_times": {"this_property": ["Our DFT code, r²SCAN+rVV10 single point with density of states, 2 runs (18 atoms, 4×4×4 k-mesh, 448-point k-mesh for the density of states): 60 s each on 16 vCPUs (AMD EPYC).", "Of these, the runs added for the analysis of the shells (methods run: r²SCAN+rVV10) used 16 vCPU-minutes.", "Of these, the runs added for the analysis of the band edges (methods run: r²SCAN+rVV10) used 16 vCPU-minutes.", "A calculation may also rest on runs that weren't added for it."]}}